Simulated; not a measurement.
{"formula": "Ti5Ga4", "space_group": "P6_3/mcm", "property": "surface energy and work function", "of": {"face": "(0 0 0 1)", "terminations": ["Ti2Ga, with Ti3Ga3 at 1.36 Å beneath it as cut", "Ti3Ga3, with Ti2Ga at 1.36 Å beneath it as cut"]}, "method": {"name": "r²SCAN on a slab", "program": "dft", "known_error": "In our r²SCAN tests on four faces of Fe and Ni, work functions were 0.25 to 1.0 eV too low, and Fe's mean surface energy matched measurement; other magnets' are untested."}, "notes": ["The slab was started in the crystal's magnetic order, and no other was tried at the face.", "The surface stress is rough: in our test on one face of a metal, it went from 0.8 to 1.9 N/m with the mesh and the thickness.", "The moments are sizes, for each element's outermost atoms, however deep those lie. Each is within a sphere whose radius is about 0.4 of its atom's shortest bond, so a change in that bond at the face changes the value by that alone.", "The cut breaks 28.2 Ti–Ga (2.58 to 2.82 Å), 26.4 Ti–Ti (2.71 to 3.49 Å) and 1.9 Ga–Ga (2.71 Å) bonds per nm², for the two new faces together.", "The slab's two sides differ, so its energy and stress are their means, and any pair of numbers is in the order of the terminations.", "The slab is bare and stoichiometric. A learned potential (PET-OMat) chose its cut and starting positions, from which r²SCAN relaxed it, with its middle held. A reconstruction may have been missed, and no other thickness was tried.", "The remaining notes are on the crystal's structure and ground state.", "r²SCAN can give a metal moments that are too large, or that the real one lacks, and can choose the wrong order."], "caution": "Some of these results are doubtful; see the notes after them.", "structure": {"cell": {"a": 7.831, "c": 5.423}, "sites": [["Ti", "4d", "1/3", "2/3", 0], ["Ti", "6g", 0.2807, 0, 0.25], ["Ga", "2b", 0, 0, 0], ["Ga", "6g", 0.6196, 0, 0.25]], "relaxed_in": "r²SCAN", "starting_structure": "a measured one from the Crystallography Open Database", "slab": {"atoms": 36, "thickness_A": 10.8, "surface_cell": {"a": 7.83, "b": 7.83, "gamma": 120.0}}}, "values": {"mean_surface_energy_J_per_m2": 1.88, "work_function_eV": [3.46, 4.16], "mean_tensile_surface_stress_averaged_over_directions_N_per_m": 1.5, "outer_atoms_move_out_from_slab_middle_A": [{"Ti": -0.16, "Ga": 0.15}, {"Ti": -0.11, "Ga": -0.02}], "moment_within_spheres_of_topmost_atoms_μB": [{"Ti": 1.26}, {"Ti": 0.62}], "their_moment_within_spheres_in_the_crystal_μB": [{"Ti": 0.65}, {"Ti": 0.16}]}, "ground_state": {"method": "r²SCAN", "program": "dft", "energy_above_hull_meV_per_atom": 18, "magnetic_order": "ferromagnetic", "kind_of_order_is_decided_in_this_method": false}, "notes_on_the_results": {"notes": ["Those differ slightly, which adds to the error of any difference between the runs, and can by itself fail a check.", "Another cut of this face gives 1.89 J/m², as the mean of its two sides.", "Another cut of this face, which the learned potential puts about as low or lower, wasn't calculated to the end or failed a check.", "The remaining notes are on the crystal's structure and ground state.", "The magnetic order is undecided, since the lowest states are too close to rank with confidence."]}, "run_times": {"this_property": ["The learned potential PET-OMat, first guess at the structure, which DFT may not use (18 atoms): 11 s on 4 vCPUs (Intel Xeon).", "The learned potential PET-OMat, screening and relaxations of candidate slabs, 4 runs: from 46 s (at most 96 atoms, 1 face) to 4.2 min (at most 96 atoms, 11 faces) on 16 vCPUs (AMD EPYC), summing to 7.1 min.", "r²SCAN relaxation in a fixed cell (36 atoms, 35 k-points, spin-polarised, cell with vacuum, 4 steps): 13 min on 16 vCPUs (AMD EPYC).", "r²SCAN single point, 10 runs (spin-polarised): from 20 s (18 atoms, 588 k-points) to 8.2 min (54 atoms, 42 k-points, cell with vacuum) on 16 vCPUs (AMD EPYC), summing to 33 min.", "r²SCAN relaxation in a fixed cell, 5 runs (spin-polarised, cell with vacuum): from 94 s (36 atoms, 25 k-points, 6 steps) to 9.6 min (54 atoms, 20 k-points, 7 steps) on 16 vCPUs (AMD EPYC), summing to 29 min.", "Together these used 22 vCPU-hours.", "These runs were for 6 cuts of its faces together."]}}